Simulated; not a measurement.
{"formula": "TlH6As3O11", "space_group": "C2/m", "property": "orbital make-up of the electronic states", "method": {"name": "r²SCAN, with Löwdin's projections of the states", "program": "our DFT code", "known_error": "In our tests on 61 crystals, our DFT code and VASP agreed within 0.05 eV on a centre and 1 point on a share nine times in ten, but another choice of orbitals often changes a share by 10 to 60% of itself, and typically moves a centre by 0.1 eV, or by 0.3 for an early metal's d and 0.7 for a metal's p."}, "notes": ["Our DFT code projects the states on free atoms' orbitals, made orthogonal by Löwdin's method, and our own script averages over energy, so counts and shares are approximate.", "A shell's centre is the mean energy of the middle 80% of its filled states, over all its element's atoms, and its marks are the means around their 10% and 90% points. Its count includes its share of the bonds, so a formally empty shell has one too.", "What a shell has below the lowest energy that is counted, as in the 2s bands of N, O and F, is left out, so its count can be short.", "Energies are from the valence-band top, and states are counted down to −12 eV, or −17 for Tl 6s and As 4s. A shell may have gaps between its marks, so its centre is a mean and needn't be a level. Weight in a distant band can pull a mark far out, and the centre too.", "The shares of the highest filled and the lowest empty state are means over any states that are degenerate with them. Those within 0.3 eV can differ, since a flatter band nearby can outweigh that state.", "The rest of the states lies in shells that aren't named, such as most elements' outer s, or in no orbital, as between the atoms.", "These states are calculated without spin–orbit coupling, which would split Tl 6p.", "The remaining notes are on the crystal's structure and ground state.", "The gap in r²SCAN is typically 20 to 30% too narrow, by our tests."], "values": {"filled_shells": {"Tl 6s": {"electrons_per_atom": 2.0, "centre_eV": -1.99, "lower_mark_eV": -4.2, "upper_mark_eV": -0.1}, "Tl 6p": {"electrons_per_atom": 0.4, "centre_eV": -2.58, "lower_mark_eV": -4.7, "upper_mark_eV": -1.1}, "H 1s": {"electrons_per_atom": 0.3, "centre_eV": -6.69, "lower_mark_eV": -9.5, "upper_mark_eV": -3.8}, "As 4s": {"electrons_per_atom": 0.6, "centre_eV": -9.48, "lower_mark_eV": -10.6, "upper_mark_eV": -6.2}, "As 4p": {"electrons_per_atom": 1.2, "centre_eV": -5.29, "lower_mark_eV": -7.5, "upper_mark_eV": -2.7}, "O 2p": {"electrons_per_atom": 4.9, "centre_eV": -2.83, "lower_mark_eV": -7.2, "upper_mark_eV": -0.7}}, "shares_within_0.3_eV_of_the_valence_band_top_percent": {"O 2p": 67, "Tl 6s": 30, "As 4p": 1, "the rest": 2}, "shares_within_0.3_eV_of_the_conduction_band_bottom_percent": {"As 4s": 28, "O 2p": 26, "Tl 6p": 19, "H 1s": 9, "As 4p": 1, "the rest": 18}, "shares_of_the_highest_filled_state_percent": {"O 2p": 63, "Tl 6s": 34, "As 4p": 1, "the rest": 2}, "shares_of_the_lowest_empty_state_percent": {"As 4s": 25, "Tl 6p": 24, "O 2p": 22, "H 1s": 9, "As 4p": 1, "the rest": 18}}, "structure": {"cell": {"a": 19.807, "b": 9.274, "c": 5.493, "beta": 97.24}, "sites": [["Tl", "4e", 0.25, 0.25, 0], ["H", "4i", 0.0747, 0, 0.6326], ["H", "4i", 0.2559, 0, 0.502], ["H", "8j", 0.0138, 0.357, 0.2397], ["H", "8j", 0.0924, 0.3194, 0.7137], ["As", "4g", 0, 0.1511, 0], ["As", "4i", 0.1272, 0, 0.2736], ["As", "4i", 0.3692, 0, 0.521], ["O", "4i", 0.0126, 0, 0.7927], ["O", "4i", 0.1216, 0, 0.5809], ["O", "4i", 0.2103, 0, 0.2575], ["O", "4i", 0.2944, 0, 0.647], ["O", "4i", 0.437, 0, 0.7255], ["O", "8j", 0.0206, 0.2784, 0.7799], ["O", "8j", 0.0933, 0.1517, 0.1269], ["O", "8j", 0.138, 0.3498, 0.6637]], "relaxed_in": "r²SCAN", "starting_structure": "a calculated one from the Open Quantum Materials Database"}, "ground_state": {"method": "r²SCAN", "program": "our DFT code", "energy_above_hull_meV_per_atom": 0, "magnetic_order": "none"}, "run_times": {"this_property": ["Our DFT code, r²SCAN single point with density of states (42 atoms, 45 k-points, 490-point k-mesh for the density of states): 44 s on 16 vCPUs (AMD EPYC)."]}}